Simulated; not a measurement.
{"formula": "CdSiP2", "space_group": "I-42d", "property": "sound speeds, the Debye temperature, and rough estimates of the thermal conductivity", "method": {"name": "Christoffel's equation for sound, starting from the crystal as relaxed in optB88-vdW", "program": "VASP 6.6.1", "run_in": "optB88-vdW", "by_quantity": ["Debye temperature, longitudinal speed of sound, transverse speed of sound: optB88-vdW, from the elastic constants"], "in_general": "The elastic constants, from strained cells in the ground state's own method, give the speeds and the Debye temperature. Cahill's model gives the conductivity of a glass, and Slack's formula a rough one for the crystal, with no scattering calculated and the anharmonicity guessed from Poisson's ratio. In our test on 51 measured crystals, with r²SCAN's elastic constants, Slack's was typically off by a factor of 2.6, either way. The ground state's own program gives the stresses. Our own scripts fit the elastic constants to them, and apply the published formulas."}, "values": {"longitudinal_sound_speed_of_a_polycrystal_in_km/s": 5.73, "shear_sound_speed_of_a_polycrystal_in_km/s": 3.16, "Debye_mean_of_the_sound_speeds_in_km/s": 3.49, "highest_sound_speed_in_any_direction_in_km/s": 6.1, "lowest_sound_speed_in_any_direction_in_km/s": 2.46, "acoustic_impedance_of_a_polycrystal_in_MRayl": 22.3, "Debye_temperature_from_the_elastic_constants_in_K": 374, "least_lattice_thermal_conductivity_at_300_K_by_Cahill's_model_in_W/(m_K)": 0.78, "lattice_thermal_conductivity_at_300_K_by_Slack's_formula_in_W/(m_K)": 7.0}, "structure": {"cell": {"a": 5.717, "c": 10.576}, "sites": [["Cd", "4a", 0, 0, 0], ["Si", "4b", 0, 0, 0.5], ["P", "8d", 0.2949, 0.25, 0.125]], "relaxed_in": "optB88-vdW", "starting_structure": "a calculated one from the Open Quantum Materials Database"}, "notes_on_the_results": {"notes": ["Sound, from the elastic constants by VASP's optB88-vdW: in a polycrystal 5.73 km/s lengthwise and 3.16 in shear, from a bulk modulus of 75.7 GPa, a shear modulus of 39.0 GPa and a density of 3.89 g/cm³. Its acoustic impedance is 22.3 MRayl.", "The three waves' speeds in km/s are 5.45, 3.69 and 3.57 along a; 5.08, 3.69 and 3.69 along c. Over all directions they range from 2.46 to 6.10.", "Debye temperature: 374 K, from a mean speed of 3.49 km/s, which is over the single crystal's directions and weights the slowest waves most.", "Cahill's model gives 0.78 W/(m K) at 300 K for the conductivity that its lattice would have as a glass, which is roughly the least that it could have.", "Slack's formula gives 7 W/(m K) at 300 K, for 8 atoms in the primitive cell and a Grüneisen parameter of 1.66, which is only guessed from Poisson's ratio, 0.28. No scattering of phonons was calculated."]}, "run_times": {"this_calculation": ["The learned potential PET-OMat, finite-difference Hessian to precondition DFT's relaxation, 5 runs (8 atoms): 8 to 10 s each on 4 vCPUs (AMD EPYC), summing to 48 s.", "VASP, optB88-vdW relaxation in a fixed cell for the elastic constants, 5 runs (8 atoms, 5×5×5 k-mesh): from 49 s to 2.9 min (both of those: 2 steps) on 16 vCPUs, summing to 10 min.", "Together these used 2.9 vCPU-hours."]}}